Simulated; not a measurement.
{"material": "amorphous Ba₂Nb₂O₇ on GaN", "family": "amorphous insulators on GaN and silicon carbide", "design": {"channel": "GaN", "host": "Ba", "guest": "Nb", "share": 0.5, "nitrogen": 0}, "what": "one periodic stack of amorphous Ba₂Nb₂O₇ and GaN(0001), with two interfaces", "formula": "Ba18Ga120Nb18H18N120O72", "method": "Quenched from the melt with the learned potential PET-MAD, and partly relaxed in r²SCAN with the channel's inner planes held. The barriers use this stack's line-up, HSE06 edges for the channel, and dielectric-dependent PBE0 edges for the vibrating glass. The channel is two mirrored halves, whose backs are capped with hydrogen and face each other across a gap.", "check_against_measurements": {"summary": "Barriers for holes were compared with 18 photoemission values from three groups, mostly of simple oxides on GaN. A change of insulator within one group's values was 0.63 eV off, against 1.03 eV for predicting no change, but among the metal oxides alone it was hardly better than predicting no change. Barriers for electrons failed the same check (1.6 eV off, no better than no change), and oxynitrides, the interface's own dipole and the other properties are unchecked.", "properties": {"barrier for holes": {"bar": "missed, with an error in a change of 0.63 eV, where 0.5 was allowed and predicting no change gives 1.03", "least_change_taken_as_resolved": "0.65 eV"}}, "failed": {"barrier for electrons": "an error in a change of 1.63 eV, against a bar of 0.50 and 1.60 for predicting no change"}}, "known_limit": "Against 12 measured cases on GaN and SiC, ten of this method's conduction edges were within about 0.8 eV, as often high as low. MgO's was about 3 eV too low, and that of an oxide of Al and Ti 1.5 eV too high. So a change in the barrier for electrons between insulators was no better than predicting none.", "caveats": ["By our own rule, a cell is partly crystallised if its cations' strongest Bragg peak is over half a perfect crystal's. Glassy ones have 0.15 to 0.4 of it, and some lie between.", "The hybrid's gaps of these glasses can miss those of real films by about 2 eV either way. Silica's is 9.9 eV against a measured 8.9 (Afanas'ev and Stesmans, 2000), and MgO's barriers on GaN are 2.3 eV for holes and 0.1 for electrons, against a measured 1.2 and 2.8 (Supardan and colleagues, 2019)."], "quench_ps": 13.8, "partly_crystallised": false, "strongest_bragg_peak_of_the_cations": 0.182, "barriers_ev": {"electrons": 1.312, "holes": 1.525}, "r2scan_gap_at_one_k_point_ev": 2.195, "largest_force_left_ev_angstrom": 0.478, "structure_from_learned_potential": {"lattice_angstrom": [[9.567, 5.524, 0.0], [-9.567, 5.524, 0.0], [0.0, 0.0, 50.107]], "sites_fractional": [["Ga", 0.0009, 0.5042, 0.5571], ["Ga", 0.1683, 0.8427, 0.5618], ["Ga", 0.0164, 0.0063, 0.5583], ["Ga", 0.1489, 0.3227, 0.5578], ["Ga", 0.3372, 0.6696, 0.5623], ["Ga", 0.3078, 0.173, 0.5659], ["Ga", 0.4662, 0.4689, 0.5575], ["Ga", 0.6691, 0.8384, 0.5634], ["Ga", 0.5, 0.01, 0.5613], ["Ga", 0.6632, 0.3337, 0.5605], ["Ga", 0.8273, 0.6673, 0.5588], ["Ga", 0.8563, 0.1745, 0.5603], ["N", 0.1711, 0.6746, 0.5483], ["N", 0.3316, 0.0087, 0.5496], ["N", 0.1651, 0.1741, 0.5435], ["N", 0.3186, 0.4989, 0.5463], ["N", 0.5027, 0.841, 0.5493], ["N", 0.4961, 0.3217, 0.5462], ["N", 0.6514, 0.6576, 0.5502], ["N", 0.8388, 0.9983, 0.5481], ["N", 0.6777, 0.1701, 0.5498], ["N", 0.83, 0.5014, 0.5475], ["N", 0.9968, 0.8287, 0.5469], ["N", 0.9978, 0.3433, 0.5438], ["Ga", 0.1687, 0.6688, 0.5089], ["Ga", 0.3329, 0.0025, 0.5098], ["Ga", 0.1682, 0.1679, 0.5065], ["Ga", 0.3307, 0.5002, 0.5078], ["Ga", 0.5005, 0.8346, 0.5095], ["Ga", 0.4988, 0.3303, 0.5082], ["Ga", 0.6639, 0.6656, 0.5093], ["Ga", 0.834, 0.9995, 0.5088], ["Ga", 0.6686, 0.1672, 0.5093], ["Ga", 0.8321, 0.4995, 0.5081], ["Ga", 0.0004, 0.8328, 0.508], ["Ga", 1.0, 0.334, 0.5064], ["N", 0.0, 0.5, 0.4953], ["N", 0.1667, 0.8333, 0.4953], ["N", 0.0, 0.0, 0.4953], ["N", 0.1667, 0.3333, 0.4953], ["N", 0.3333, 0.6667, 0.4953], ["N", 0.3333, 0.1667, 0.4953], ["N", 0.5, 0.5, 0.4953], ["N", 0.6667, 0.8333, 0.4953], ["N", 0.5, 0.0, 0.4953], ["N", 0.6667, 0.3333, 0.4953], ["N", 0.8333, 0.6667, 0.4953], ["N", 0.8333, 0.1667, 0.4953], ["Ga", 0.0, 0.5, 0.4563], ["Ga", 0.1667, 0.8333, 0.4563], ["Ga", 0.0, 0.0, 0.4563], ["Ga", 0.1667, 0.3333, 0.4563], ["Ga", 0.3333, 0.6667, 0.4563], ["Ga", 0.3333, 0.1667, 0.4563], ["Ga", 0.5, 0.5, 0.4563], ["Ga", 0.6667, 0.8333, 0.4563], ["Ga", 0.5, 0.0, 0.4563], ["Ga", 0.6667, 0.3333, 0.4563], ["Ga", 0.8333, 0.6667, 0.4563], ["Ga", 0.8333, 0.1667, 0.4563], ["N", 0.1667, 0.6667, 0.4435], ["N", 0.3333, 1.0, 0.4435], ["N", 0.1667, 0.1667, 0.4435], ["N", 0.3333, 0.5, 0.4435], ["N", 0.5, 0.8333, 0.4435], ["N", 0.5, 0.3333, 0.4435], ["N", 0.6667, 0.6667, 0.4435], ["N", 0.8333, 1.0, 0.4435], ["N", 0.6667, 0.1667, 0.4435], ["N", 0.8333, 0.5, 0.4435], ["N", 0.0, 0.8333, 0.4435], ["N", 1.0, 0.3333, 0.4435], ["Ga", 0.1667, 0.6667, 0.4045], ["Ga", 0.3333, 1.0, 0.4045], ["Ga", 0.1667, 0.1667, 0.4045], ["Ga", 0.3333, 0.5, 0.4045], ["Ga", 0.5, 0.8333, 0.4045], ["Ga", 0.5, 0.3333, 0.4045], ["Ga", 0.6667, 0.6667, 0.4045], ["Ga", 0.8333, 1.0, 0.4045], ["Ga", 0.6667, 0.1667, 0.4045], ["Ga", 0.8333, 0.5, 0.4045], ["Ga", 0.0, 0.8333, 0.4045], ["Ga", 1.0, 0.3333, 0.4045], ["N", 0.0, 0.5, 0.3917], ["N", 0.1667, 0.8333, 0.3917], ["N", 0.0, 0.0, 0.3917], ["N", 0.1667, 0.3333, 0.3917], ["N", 0.3333, 0.6667, 0.3917], ["N", 0.3333, 0.1667, 0.3917], ["N", 0.5, 0.5, 0.3917], ["N", 0.6667, 0.8333, 0.3917], ["N", 0.5, 0.0, 0.3917], ["N", 0.6667, 0.3333, 0.3917], ["N", 0.8333, 0.6667, 0.3917], ["N", 0.8333, 0.1667, 0.3917], ["Ga", 0.0, 0.5, 0.3526], ["Ga", 0.1667, 0.8333, 0.3526], ["Ga", 0.0, 0.0, 0.3526], ["Ga", 0.1667, 0.3333, 0.3526], ["Ga", 0.3333, 0.6667, 0.3526], ["Ga", 0.3333, 0.1667, 0.3526], ["Ga", 0.5, 0.5, 0.3526], ["Ga", 0.6667, 0.8333, 0.3526], ["Ga", 0.5, 0.0, 0.3526], ["Ga", 0.6667, 0.3333, 0.3526], ["Ga", 0.8333, 0.6667, 0.3526], ["Ga", 0.8333, 0.1667, 0.3526], ["N", 0.1667, 0.6667, 0.3398], ["N", 0.3333, 1.0, 0.3398], ["N", 0.1667, 0.1667, 0.3398], ["N", 0.3333, 0.5, 0.3398], ["N", 0.5, 0.8333, 0.3398], ["N", 0.5, 0.3333, 0.3398], ["N", 0.6667, 0.6667, 0.3398], ["N", 0.8333, 1.0, 0.3398], ["N", 0.6667, 0.1667, 0.3398], ["N", 0.8333, 0.5, 0.3398], ["N", 0.0, 0.8333, 0.3398], ["N", 1.0, 0.3333, 0.3398], ["H", 0.3333, 1.0, 0.3195], ["H", 0.1667, 0.1667, 0.3195], ["H", 0.3333, 0.5, 0.3195], ["H", 0.5, 0.8333, 0.3195], ["H", 0.6667, 0.6667, 0.3195], ["H", 0.6667, 0.1667, 0.3195], ["H", 0.8333, 0.5, 0.3195], ["H", 0.0, 0.8333, 0.3195], ["H", 1.0, 0.3333, 0.3195], ["Ga", 0.99, 0.4906, 0.9966], ["Ga", 0.1673, 0.8387, 0.9963], ["Ga", 0.0054, 0.0023, 0.001], ["Ga", 0.17, 0.3387, 0.0006], ["Ga", 0.3413, 0.6932, 0.9991], ["Ga", 0.3317, 0.1729, 0.9988], ["Ga", 0.5017, 0.5003, 0.9999], ["Ga", 0.6674, 0.8323, 0.0079], ["Ga", 0.4918, 0.9982, 0.9943], ["Ga", 0.6485, 0.3044, 0.9981], ["Ga", 0.836, 0.667, 0.9972], ["Ga", 0.833, 0.1671, 0.0101], ["N", 0.1585, 0.6646, 0.0105], ["N", 0.3312, 0.0036, 0.0112], ["N", 0.1656, 0.1709, 0.0137], ["N", 0.337, 0.5127, 0.0113], ["N", 0.5092, 0.8434, 0.0147], ["N", 0.5008, 0.3344, 0.0129], ["N", 0.6698, 0.666, 0.0125], ["N", 0.8364, 0.9996, 0.0138], ["N", 0.6652, 0.1581, 0.0156], ["N", 0.8212, 0.4897, 0.0095], ["N", 0.9989, 0.8321, 0.0126], ["N", 0.002, 0.3342, 0.0137], ["Ga", 0.1648, 0.6669, 0.0502], ["Ga", 0.3329, 0.0001, 0.0502], ["Ga", 0.1677, 0.1674, 0.052], ["Ga", 0.3346, 0.503, 0.0509], ["Ga", 0.499, 0.8352, 0.0529], ["Ga", 0.5001, 0.3327, 0.0514], ["Ga", 0.6675, 0.6639, 0.0523], ["Ga", 0.8352, 0.9994, 0.0539], ["Ga", 0.6632, 0.1656, 0.0533], ["Ga", 0.8312, 0.4978, 0.0498], ["Ga", 0.0007, 0.8322, 0.0512], ["Ga", 0.0034, 0.337, 0.0528], ["N", 0.0, 0.5, 0.0646], ["N", 0.1667, 0.8333, 0.0646], ["N", 0.0, 0.0, 0.0646], ["N", 0.1667, 0.3333, 0.0646], ["N", 0.3333, 0.6667, 0.0646], ["N", 0.3333, 0.1667, 0.0646], ["N", 0.5, 0.5, 0.0646], ["N", 0.6667, 0.8333, 0.0646], ["N", 0.5, 0.0, 0.0646], ["N", 0.6667, 0.3333, 0.0646], ["N", 0.8333, 0.6667, 0.0646], ["N", 0.8333, 0.1667, 0.0646], ["Ga", 0.0, 0.5, 0.1037], ["Ga", 0.1667, 0.8333, 0.1037], ["Ga", 0.0, 0.0, 0.1037], ["Ga", 0.1667, 0.3333, 0.1037], ["Ga", 0.3333, 0.6667, 0.1037], ["Ga", 0.3333, 0.1667, 0.1037], ["Ga", 0.5, 0.5, 0.1037], ["Ga", 0.6667, 0.8333, 0.1037], ["Ga", 0.5, 0.0, 0.1037], ["Ga", 0.6667, 0.3333, 0.1037], ["Ga", 0.8333, 0.6667, 0.1037], ["Ga", 0.8333, 0.1667, 0.1037], ["N", 0.1667, 0.6667, 0.1164], ["N", 0.3333, 1.0, 0.1164], ["N", 0.1667, 0.1667, 0.1164], ["N", 0.3333, 0.5, 0.1164], ["N", 0.5, 0.8333, 0.1164], ["N", 0.5, 0.3333, 0.1164], ["N", 0.6667, 0.6667, 0.1164], ["N", 0.8333, 1.0, 0.1164], ["N", 0.6667, 0.1667, 0.1164], ["N", 0.8333, 0.5, 0.1164], ["N", 0.0, 0.8333, 0.1164], ["N", 1.0, 0.3333, 0.1164], ["Ga", 0.1667, 0.6667, 0.1555], ["Ga", 0.3333, 1.0, 0.1555], ["Ga", 0.1667, 0.1667, 0.1555], ["Ga", 0.3333, 0.5, 0.1555], ["Ga", 0.5, 0.8333, 0.1555], ["Ga", 0.5, 0.3333, 0.1555], ["Ga", 0.6667, 0.6667, 0.1555], ["Ga", 0.8333, 1.0, 0.1555], ["Ga", 0.6667, 0.1667, 0.1555], ["Ga", 0.8333, 0.5, 0.1555], ["Ga", 0.0, 0.8333, 0.1555], ["Ga", 1.0, 0.3333, 0.1555], ["N", 0.0, 0.5, 0.1683], ["N", 0.1667, 0.8333, 0.1683], ["N", 0.0, 0.0, 0.1683], ["N", 0.1667, 0.3333, 0.1683], ["N", 0.3333, 0.6667, 0.1683], ["N", 0.3333, 0.1667, 0.1683], ["N", 0.5, 0.5, 0.1683], ["N", 0.6667, 0.8333, 0.1683], ["N", 0.5, 0.0, 0.1683], ["N", 0.6667, 0.3333, 0.1683], ["N", 0.8333, 0.6667, 0.1683], ["N", 0.8333, 0.1667, 0.1683], ["Ga", 0.0, 0.5, 0.2073], ["Ga", 0.1667, 0.8333, 0.2073], ["Ga", 0.0, 0.0, 0.2073], ["Ga", 0.1667, 0.3333, 0.2073], ["Ga", 0.3333, 0.6667, 0.2073], ["Ga", 0.3333, 0.1667, 0.2073], ["Ga", 0.5, 0.5, 0.2073], ["Ga", 0.6667, 0.8333, 0.2073], ["Ga", 0.5, 0.0, 0.2073], ["Ga", 0.6667, 0.3333, 0.2073], ["Ga", 0.8333, 0.6667, 0.2073], ["Ga", 0.8333, 0.1667, 0.2073], ["N", 0.1667, 0.6667, 0.2201], ["N", 0.3333, 1.0, 0.2201], ["N", 0.1667, 0.1667, 0.2201], ["N", 0.3333, 0.5, 0.2201], ["N", 0.5, 0.8333, 0.2201], ["N", 0.5, 0.3333, 0.2201], ["N", 0.6667, 0.6667, 0.2201], ["N", 0.8333, 1.0, 0.2201], ["N", 0.6667, 0.1667, 0.2201], ["N", 0.8333, 0.5, 0.2201], ["N", 0.0, 0.8333, 0.2201], ["N", 1.0, 0.3333, 0.2201], ["H", 0.3333, 1.0, 0.2405], ["H", 0.1667, 0.1667, 0.2405], ["H", 0.3333, 0.5, 0.2405], ["H", 0.5, 0.8333, 0.2405], ["H", 0.6667, 0.6667, 0.2405], ["H", 0.6667, 0.1667, 0.2405], ["H", 0.8333, 0.5, 0.2405], ["H", 0.0, 0.8333, 0.2405], ["H", 1.0, 0.3333, 0.2405], ["O", 0.4696, 0.2022, 0.6993], ["O", 0.0059, 0.7338, 0.9128], ["Ba", 0.2906, 0.8452, 0.7755], ["Ba", 0.8175, 0.3732, 0.6803], ["O", 0.8879, 0.2072, 0.7625], ["Ba", 0.0167, 0.9604, 0.8083], ["O", 0.9981, 0.7375, 0.7751], ["Nb", 0.7716, 0.0965, 0.7882], ["O", 0.8877, 0.1243, 0.8158], ["O", 0.4372, 0.4379, 0.6916], ["O", 0.482, 0.9105, 0.737], ["Nb", 0.4903, 0.0283, 0.7102], ["O", 0.263, 0.2955, 0.6522], ["O", 0.0025, 0.6389, 0.6473], ["O", 0.1565, 0.7992, 0.5996], ["O", 0.9742, 0.4465, 0.9616], ["O", 0.3583, 0.3511, 0.5873], ["O", 0.9945, 0.4941, 0.5956], ["O", 0.621, 0.4588, 0.8325], ["Nb", 0.5651, 0.7173, 0.7912], ["O", 0.0578, 0.5569, 0.876], ["O", 0.2898, 0.9858, 0.7289], ["O", 0.4991, 0.6208, 0.76], ["O", 0.2359, 0.5232, 0.67], ["O", 0.1422, 0.8635, 0.9605], ["Ba", 0.5873, 0.5627, 0.6148], ["O", 0.0981, 0.2701, 0.9029], ["Ba", 0.1749, 0.9003, 0.6695], ["Ba", 0.0051, 0.2989, 0.8562], ["Nb", 0.335, 0.3935, 0.9433], ["O", 0.4609, 0.2106, 0.8297], ["O", 0.9907, 0.2511, 0.6783], ["O", 0.2456, 0.9501, 0.8174], ["Ba", 0.1996, 0.3776, 0.7707], ["O", 0.7648, 0.5812, 0.6876], ["O", 0.3364, 0.1248, 0.8776], ["O", 0.4163, 0.9003, 0.6826], ["Nb", 0.7577, 0.7393, 0.68], ["Nb", 0.4135, 0.2876, 0.6708], ["O", 0.6272, 0.6903, 0.8667], ["O", 0.1979, 0.397, 0.7205], ["O", 0.8391, 0.866, 0.92], ["Nb", 0.1806, 0.3505, 0.6848], ["O", 0.1909, 0.8403, 0.8691], ["Ba", 0.5072, 0.8558, 0.6298], ["Ba", 0.3752, 0.0771, 0.933], ["O", 0.6171, 0.7159, 0.6564], ["O", 0.3124, 0.37, 0.8612], ["Ba", 0.1686, 0.6385, 0.9367], ["Nb", 0.3882, 0.3529, 0.83], ["Ba", 0.6555, 0.6129, 0.9176], ["Nb", 0.7349, 0.6443, 0.8466], ["Nb", 0.9422, 0.5538, 0.771], ["O", 0.9299, 0.8892, 0.6691], ["Nb", 0.2527, 0.1359, 0.7311], ["Nb", 0.9944, 0.647, 0.6113], ["Ba", 0.6153, 0.4877, 0.7331], ["O", 0.3806, 0.2862, 0.75], ["Nb", 0.9793, 0.8739, 0.9401], ["O", 0.0929, 0.0837, 0.7501], ["Ba", 0.423, 0.677, 0.7084], ["O", 0.3745, 0.1141, 0.6447], ["O", 0.937, 0.7602, 0.8452], ["O", 0.9807, 0.0101, 0.9649], ["O", 0.6401, 0.3428, 0.5977], ["O", 0.2045, 0.1628, 0.6957], ["O", 0.4956, 0.0458, 0.5985], ["O", 0.2342, 0.2425, 0.8105], ["O", 0.8456, 0.7083, 0.9613], ["O", 0.7041, 0.9093, 0.777], ["O", 0.4488, 0.772, 0.8055], ["Ba", 0.1826, 0.4305, 0.6189], ["O", 0.4671, 0.9535, 0.8542], ["O", 0.5655, 0.1625, 0.9706], ["O", 0.1335, 0.0362, 0.5882], ["O", 0.704, 0.7844, 0.7117], ["O", 0.0018, 0.2222, 0.5875], ["O", 0.3541, 0.5506, 0.926], ["O", 0.848, 0.6719, 0.5977], ["O", 0.167, 0.3479, 0.9637], ["O", 0.7194, 0.727, 0.812], ["O", 0.7591, 0.2902, 0.8484], ["O", 0.8543, 0.4912, 0.7389], ["O", 0.4349, 0.5266, 0.8134], ["Ba", 0.8726, 0.0622, 0.7192], ["Nb", 0.6642, 0.3029, 0.8217], ["O", 0.6367, 0.1504, 0.798], ["O", 0.699, 0.8582, 0.5996], ["O", 0.0758, 0.098, 0.8607], ["O", 0.1262, 0.0318, 0.9165], ["Nb", 0.3356, 0.0028, 0.85], ["Ba", 0.9338, 0.1992, 0.9412], ["Ba", 0.9452, 0.0181, 0.6212], ["O", 0.669, 0.1725, 0.643], ["O", 0.379, 0.8256, 0.9711], ["O", 0.8051, 0.4428, 0.7985], ["O", 0.7922, 0.5724, 0.8772], ["Ba", 0.3954, 0.693, 0.8561], ["O", 0.5722, 0.37, 0.6485], ["O", 0.5065, 0.5054, 0.963], ["O", 0.113, 0.5611, 0.7735], ["Nb", 0.1884, 0.1716, 0.8894], ["Nb", 0.5454, 0.1948, 0.6236], ["Nb", 0.004, 0.6889, 0.877], ["O", 0.3613, 0.6531, 0.5982], ["O", 0.6813, 0.135, 0.7066], ["O", 0.3696, 0.3106, 0.9142], ["O", 0.3255, 0.2221, 0.9646]]}, "structure_after_r2scan": {"lattice_angstrom": [[9.567, 5.524, 0.0], [-9.567, 5.524, 0.0], [0.0, 0.0, 50.107]], "sites_fractional": [["Ga", 0.0019, 0.5011, 0.5573], ["Ga", 0.1695, 0.8405, 0.5615], ["Ga", 0.0168, 0.005, 0.5585], ["Ga", 0.1493, 0.3197, 0.5574], ["Ga", 0.3356, 0.6648, 0.5625], ["Ga", 0.3104, 0.1715, 0.5656], ["Ga", 0.4693, 0.4695, 0.5575], ["Ga", 0.6689, 0.8327, 0.5631], ["Ga", 0.5012, 0.0035, 0.5613], ["Ga", 0.6632, 0.3284, 0.5597], ["Ga", 0.8296, 0.664, 0.5593], ["Ga", 0.8559, 0.1705, 0.5604], ["N", 0.171, 0.672, 0.5481], ["N", 0.3343, 0.0076, 0.5498], ["N", 0.1667, 0.1714, 0.5435], ["N", 0.3189, 0.4955, 0.5462], ["N", 0.5022, 0.8352, 0.5491], ["N", 0.497, 0.3203, 0.5461], ["N", 0.6534, 0.6536, 0.5501], ["N", 0.8387, 0.995, 0.5481], ["N", 0.6772, 0.1654, 0.5495], ["N", 0.8308, 0.498, 0.5475], ["N", 0.9978, 0.827, 0.547], ["N", 0.9973, 0.3397, 0.5439], ["Ga", 0.1687, 0.6684, 0.5089], ["Ga", 0.3335, 0.0025, 0.5098], ["Ga", 0.1682, 0.1676, 0.5064], ["Ga", 0.3307, 0.5, 0.5078], ["Ga", 0.5002, 0.8336, 0.5095], ["Ga", 0.4989, 0.3304, 0.5081], ["Ga", 0.6644, 0.6651, 0.5093], ["Ga", 0.834, 0.9991, 0.5088], ["Ga", 0.6686, 0.1663, 0.5092], ["Ga", 0.8324, 0.4994, 0.5082], ["Ga", 0.0003, 0.8325, 0.5081], ["Ga", 0.9999, 0.3339, 0.5064], ["N", 0.0, 0.5, 0.4953], ["N", 0.1667, 0.8333, 0.4953], ["N", 0.0, 0.0, 0.4953], ["N", 0.1667, 0.3333, 0.4953], ["N", 0.3333, 0.6667, 0.4953], ["N", 0.3333, 0.1667, 0.4953], ["N", 0.5, 0.5, 0.4953], ["N", 0.6667, 0.8333, 0.4953], ["N", 0.5, 0.0, 0.4953], ["N", 0.6667, 0.3333, 0.4953], ["N", 0.8333, 0.6667, 0.4953], ["N", 0.8333, 0.1667, 0.4953], ["Ga", 0.0, 0.5, 0.4563], ["Ga", 0.1667, 0.8333, 0.4563], ["Ga", 0.0, 0.0, 0.4563], ["Ga", 0.1667, 0.3333, 0.4563], ["Ga", 0.3333, 0.6667, 0.4563], ["Ga", 0.3333, 0.1667, 0.4563], ["Ga", 0.5, 0.5, 0.4563], ["Ga", 0.6667, 0.8333, 0.4563], ["Ga", 0.5, 0.0, 0.4563], ["Ga", 0.6667, 0.3333, 0.4563], ["Ga", 0.8333, 0.6667, 0.4563], ["Ga", 0.8333, 0.1667, 0.4563], ["N", 0.1667, 0.6667, 0.4435], ["N", 0.3333, 1.0, 0.4435], ["N", 0.1667, 0.1667, 0.4435], ["N", 0.3333, 0.5, 0.4435], ["N", 0.5, 0.8333, 0.4435], ["N", 0.5, 0.3333, 0.4435], ["N", 0.6667, 0.6667, 0.4435], ["N", 0.8333, 1.0, 0.4435], ["N", 0.6667, 0.1667, 0.4435], ["N", 0.8333, 0.5, 0.4435], ["N", 0.0, 0.8333, 0.4435], ["N", 1.0, 0.3333, 0.4435], ["Ga", 0.1667, 0.6667, 0.4045], ["Ga", 0.3333, 1.0, 0.4045], ["Ga", 0.1667, 0.1667, 0.4045], ["Ga", 0.3333, 0.5, 0.4045], ["Ga", 0.5, 0.8333, 0.4045], ["Ga", 0.5, 0.3333, 0.4045], ["Ga", 0.6667, 0.6667, 0.4045], ["Ga", 0.8333, 1.0, 0.4045], ["Ga", 0.6667, 0.1667, 0.4045], ["Ga", 0.8333, 0.5, 0.4045], ["Ga", 0.0, 0.8333, 0.4045], ["Ga", 1.0, 0.3333, 0.4045], ["N", 0.0, 0.5, 0.3917], ["N", 0.1667, 0.8333, 0.3917], ["N", 0.0, 0.0, 0.3917], ["N", 0.1667, 0.3333, 0.3917], ["N", 0.3333, 0.6667, 0.3917], ["N", 0.3333, 0.1667, 0.3917], ["N", 0.5, 0.5, 0.3917], ["N", 0.6667, 0.8333, 0.3917], ["N", 0.5, 0.0, 0.3917], ["N", 0.6667, 0.3333, 0.3917], ["N", 0.8333, 0.6667, 0.3917], ["N", 0.8333, 0.1667, 0.3917], ["Ga", 0.0, 0.5, 0.3526], ["Ga", 0.1667, 0.8333, 0.3526], ["Ga", 0.0, 0.0, 0.3526], ["Ga", 0.1667, 0.3333, 0.3526], ["Ga", 0.3333, 0.6667, 0.3526], ["Ga", 0.3333, 0.1667, 0.3526], ["Ga", 0.5, 0.5, 0.3526], ["Ga", 0.6667, 0.8333, 0.3526], ["Ga", 0.5, 0.0, 0.3526], ["Ga", 0.6667, 0.3333, 0.3526], ["Ga", 0.8333, 0.6667, 0.3526], ["Ga", 0.8333, 0.1667, 0.3526], ["N", 0.1667, 0.6667, 0.3398], ["N", 0.3333, 1.0, 0.3398], ["N", 0.1667, 0.1667, 0.3398], ["N", 0.3333, 0.5, 0.3398], ["N", 0.5, 0.8333, 0.3398], ["N", 0.5, 0.3333, 0.3398], ["N", 0.6667, 0.6667, 0.3398], ["N", 0.8333, 1.0, 0.3398], ["N", 0.6667, 0.1667, 0.3398], ["N", 0.8333, 0.5, 0.3398], ["N", 0.0, 0.8333, 0.3398], ["N", 1.0, 0.3333, 0.3398], ["H", 0.3333, 1.0, 0.3195], ["H", 0.1667, 0.1667, 0.3195], ["H", 0.3333, 0.5, 0.3195], ["H", 0.5, 0.8333, 0.3195], ["H", 0.6667, 0.6667, 0.3195], ["H", 0.6667, 0.1667, 0.3195], ["H", 0.8333, 0.5, 0.3195], ["H", 0.0, 0.8333, 0.3195], ["H", 1.0, 0.3333, 0.3195], ["Ga", 0.9889, 0.4897, 0.9968], ["Ga", 0.1659, 0.8375, 0.9968], ["Ga", 0.0048, 0.0021, 0.9999], ["Ga", 0.1732, 0.3419, 0.9997], ["Ga", 0.3437, 0.6944, 0.9995], ["Ga", 0.3306, 0.1736, 0.9976], ["Ga", 0.4996, 0.4998, 0.9985], ["Ga", 0.6673, 0.8322, 0.0075], ["Ga", 0.4934, 0.9997, 0.9949], ["Ga", 0.6494, 0.3061, 0.9984], ["Ga", 0.8365, 0.6662, 0.9983], ["Ga", 0.8336, 0.1678, 0.0098], ["N", 0.1597, 0.6648, 0.0105], ["N", 0.3312, 0.0042, 0.0109], ["N", 0.165, 0.1717, 0.0129], ["N", 0.3388, 0.5144, 0.0113], ["N", 0.5104, 0.8449, 0.015], ["N", 0.4994, 0.3346, 0.0122], ["N", 0.6681, 0.6647, 0.0122], ["N", 0.8367, 0.9997, 0.0134], ["N", 0.6656, 0.1585, 0.0156], ["N", 0.8219, 0.4896, 0.0102], ["N", 0.9994, 0.8338, 0.0127], ["N", 0.0036, 0.3344, 0.0134], ["Ga", 0.1648, 0.6669, 0.0502], ["Ga", 0.3328, 0.0007, 0.0501], ["Ga", 0.1676, 0.1676, 0.0514], ["Ga", 0.3348, 0.5029, 0.0508], ["Ga", 0.4992, 0.8354, 0.053], ["Ga", 0.4996, 0.3328, 0.051], ["Ga", 0.6668, 0.6633, 0.052], ["Ga", 0.8354, 0.9994, 0.0536], ["Ga", 0.6633, 0.1656, 0.0533], ["Ga", 0.8312, 0.4977, 0.0501], ["Ga", 0.0009, 0.8329, 0.0512], ["Ga", 0.0039, 0.3372, 0.0526], ["N", 0.0, 0.5, 0.0646], ["N", 0.1667, 0.8333, 0.0646], ["N", 0.0, 0.0, 0.0646], ["N", 0.1667, 0.3333, 0.0646], ["N", 0.3333, 0.6667, 0.0646], ["N", 0.3333, 0.1667, 0.0646], ["N", 0.5, 0.5, 0.0646], ["N", 0.6667, 0.8333, 0.0646], ["N", 0.5, 0.0, 0.0646], ["N", 0.6667, 0.3333, 0.0646], ["N", 0.8333, 0.6667, 0.0646], ["N", 0.8333, 0.1667, 0.0646], ["Ga", 0.0, 0.5, 0.1037], ["Ga", 0.1667, 0.8333, 0.1037], ["Ga", 0.0, 0.0, 0.1037], ["Ga", 0.1667, 0.3333, 0.1037], ["Ga", 0.3333, 0.6667, 0.1037], ["Ga", 0.3333, 0.1667, 0.1037], ["Ga", 0.5, 0.5, 0.1037], ["Ga", 0.6667, 0.8333, 0.1037], ["Ga", 0.5, 0.0, 0.1037], ["Ga", 0.6667, 0.3333, 0.1037], ["Ga", 0.8333, 0.6667, 0.1037], ["Ga", 0.8333, 0.1667, 0.1037], ["N", 0.1667, 0.6667, 0.1164], ["N", 0.3333, 1.0, 0.1164], ["N", 0.1667, 0.1667, 0.1164], ["N", 0.3333, 0.5, 0.1164], ["N", 0.5, 0.8333, 0.1164], ["N", 0.5, 0.3333, 0.1164], ["N", 0.6667, 0.6667, 0.1164], ["N", 0.8333, 1.0, 0.1164], ["N", 0.6667, 0.1667, 0.1164], ["N", 0.8333, 0.5, 0.1164], ["N", 0.0, 0.8333, 0.1164], ["N", 1.0, 0.3333, 0.1164], ["Ga", 0.1667, 0.6667, 0.1555], ["Ga", 0.3333, 1.0, 0.1555], ["Ga", 0.1667, 0.1667, 0.1555], ["Ga", 0.3333, 0.5, 0.1555], ["Ga", 0.5, 0.8333, 0.1555], ["Ga", 0.5, 0.3333, 0.1555], ["Ga", 0.6667, 0.6667, 0.1555], ["Ga", 0.8333, 1.0, 0.1555], ["Ga", 0.6667, 0.1667, 0.1555], ["Ga", 0.8333, 0.5, 0.1555], ["Ga", 0.0, 0.8333, 0.1555], ["Ga", 1.0, 0.3333, 0.1555], ["N", 0.0, 0.5, 0.1683], ["N", 0.1667, 0.8333, 0.1683], ["N", 0.0, 0.0, 0.1683], ["N", 0.1667, 0.3333, 0.1683], ["N", 0.3333, 0.6667, 0.1683], ["N", 0.3333, 0.1667, 0.1683], ["N", 0.5, 0.5, 0.1683], ["N", 0.6667, 0.8333, 0.1683], ["N", 0.5, 0.0, 0.1683], ["N", 0.6667, 0.3333, 0.1683], ["N", 0.8333, 0.6667, 0.1683], ["N", 0.8333, 0.1667, 0.1683], ["Ga", 0.0, 0.5, 0.2073], ["Ga", 0.1667, 0.8333, 0.2073], ["Ga", 0.0, 0.0, 0.2073], ["Ga", 0.1667, 0.3333, 0.2073], ["Ga", 0.3333, 0.6667, 0.2073], ["Ga", 0.3333, 0.1667, 0.2073], ["Ga", 0.5, 0.5, 0.2073], ["Ga", 0.6667, 0.8333, 0.2073], ["Ga", 0.5, 0.0, 0.2073], ["Ga", 0.6667, 0.3333, 0.2073], ["Ga", 0.8333, 0.6667, 0.2073], ["Ga", 0.8333, 0.1667, 0.2073], ["N", 0.1667, 0.6667, 0.2201], ["N", 0.3333, 1.0, 0.2201], ["N", 0.1667, 0.1667, 0.2201], ["N", 0.3333, 0.5, 0.2201], ["N", 0.5, 0.8333, 0.2201], ["N", 0.5, 0.3333, 0.2201], ["N", 0.6667, 0.6667, 0.2201], ["N", 0.8333, 1.0, 0.2201], ["N", 0.6667, 0.1667, 0.2201], ["N", 0.8333, 0.5, 0.2201], ["N", 0.0, 0.8333, 0.2201], ["N", 1.0, 0.3333, 0.2201], ["H", 0.3333, 1.0, 0.2405], ["H", 0.1667, 0.1667, 0.2405], ["H", 0.3333, 0.5, 0.2405], ["H", 0.5, 0.8333, 0.2405], ["H", 0.6667, 0.6667, 0.2405], ["H", 0.6667, 0.1667, 0.2405], ["H", 0.8333, 0.5, 0.2405], ["H", 0.0, 0.8333, 0.2405], ["H", 1.0, 0.3333, 0.2405], ["O", 0.5135, 0.1986, 0.7026], ["O", 0.9987, 0.7013, 0.916], ["Ba", 0.3215, 0.8171, 0.78], ["Ba", 0.8454, 0.3609, 0.6754], ["O", 0.8902, 0.1509, 0.757], ["Ba", 0.0286, 0.9251, 0.8137], ["O", 0.036, 0.7198, 0.7842], ["Nb", 0.8011, 0.0725, 0.7875], ["O", 0.9483, 0.1417, 0.8106], ["O", 0.4874, 0.4359, 0.6941], ["O", 0.525, 0.9187, 0.7399], ["Nb", 0.5294, 0.0223, 0.7108], ["O", 0.3368, 0.3199, 0.6514], ["O", 0.0194, 0.6375, 0.6476], ["O", 0.1638, 0.8003, 0.5991], ["O", 0.9661, 0.441, 0.9619], ["O", 0.3611, 0.3496, 0.5871], ["O", 0.0053, 0.4923, 0.5957], ["O", 0.6239, 0.4063, 0.8377], ["Nb", 0.5739, 0.6729, 0.7967], ["O", 0.0837, 0.5375, 0.88], ["O", 0.3151, 0.9699, 0.7269], ["O", 0.5193, 0.6107, 0.7627], ["O", 0.2988, 0.5359, 0.6699], ["O", 0.1439, 0.855, 0.9608], ["Ba", 0.5903, 0.5325, 0.6166], ["O", 0.1406, 0.2706, 0.9092], ["Ba", 0.2053, 0.8921, 0.6703], ["Ba", 0.0195, 0.2898, 0.8551], ["Nb", 0.3301, 0.3823, 0.9393], ["O", 0.4776, 0.16, 0.8318], ["O", 0.052, 0.2626, 0.6724], ["O", 0.2578, 0.9, 0.8224], ["Ba", 0.2093, 0.3313, 0.7717], ["O", 0.8071, 0.5692, 0.6918], ["O", 0.3401, 0.1073, 0.8771], ["O", 0.4462, 0.8856, 0.6849], ["Nb", 0.794, 0.7232, 0.6818], ["Nb", 0.4629, 0.2863, 0.6726], ["O", 0.6377, 0.6405, 0.8699], ["O", 0.235, 0.3894, 0.7197], ["O", 0.8393, 0.8313, 0.9181], ["Nb", 0.2377, 0.3601, 0.6835], ["O", 0.1987, 0.8232, 0.8763], ["Ba", 0.5125, 0.8276, 0.6308], ["Ba", 0.3767, 0.0611, 0.9343], ["O", 0.6654, 0.7066, 0.6562], ["O", 0.3127, 0.3388, 0.8601], ["Ba", 0.1797, 0.6329, 0.9392], ["Nb", 0.4007, 0.306, 0.8317], ["Ba", 0.6819, 0.5635, 0.9212], ["Nb", 0.7454, 0.5965, 0.8497], ["Nb", 0.9682, 0.532, 0.7835], ["O", 0.9623, 0.8838, 0.6725], ["Nb", 0.2912, 0.1268, 0.7294], ["Nb", 0.007, 0.6456, 0.6115], ["Ba", 0.6508, 0.4757, 0.7368], ["O", 0.4102, 0.2682, 0.7512], ["Nb", 0.9795, 0.8625, 0.9402], ["O", 0.1239, 0.0742, 0.7454], ["Ba", 0.4651, 0.6751, 0.7122], ["O", 0.4155, 0.1072, 0.6477], ["O", 0.9478, 0.7274, 0.8497], ["O", 0.9739, 0.0013, 0.9637], ["O", 0.6378, 0.3249, 0.597], ["O", 0.2543, 0.164, 0.6932], ["O", 0.5057, 0.0256, 0.5989], ["O", 0.2558, 0.1871, 0.8112], ["O", 0.8471, 0.698, 0.9624], ["O", 0.7214, 0.8766, 0.7876], ["O", 0.4539, 0.7173, 0.8124], ["Ba", 0.1898, 0.4106, 0.6188], ["O", 0.4718, 0.9104, 0.8622], ["O", 0.5663, 0.1662, 0.9707], ["O", 0.1331, 0.035, 0.5884], ["O", 0.7371, 0.7729, 0.7125], ["O", 0.0019, 0.2143, 0.5873], ["O", 0.3624, 0.5434, 0.9207], ["O", 0.8547, 0.6624, 0.598], ["O", 0.176, 0.3641, 0.963], ["O", 0.7322, 0.6707, 0.8146], ["O", 0.7545, 0.2201, 0.8559], ["O", 0.8642, 0.4632, 0.7537], ["O", 0.4522, 0.4683, 0.8113], ["Ba", 0.9215, 0.0581, 0.7119], ["Nb", 0.6826, 0.2595, 0.8282], ["O", 0.6783, 0.1383, 0.7996], ["O", 0.699, 0.8448, 0.5992], ["O", 0.0684, 0.0854, 0.8638], ["O", 0.13, 0.0107, 0.9163], ["Nb", 0.3479, 0.9658, 0.8544], ["Ba", 0.9426, 0.2105, 0.9411], ["Ba", 0.9379, 0.998, 0.621], ["O", 0.7111, 0.1623, 0.6385], ["O", 0.3854, 0.8256, 0.9708], ["O", 0.8478, 0.4255, 0.8138], ["O", 0.8082, 0.5216, 0.8788], ["Ba", 0.4026, 0.6438, 0.87], ["O", 0.6227, 0.3596, 0.6504], ["O", 0.495, 0.4965, 0.9617], ["O", 0.1319, 0.525, 0.7821], ["Nb", 0.1999, 0.1551, 0.8898], ["Nb", 0.5726, 0.1782, 0.6232], ["Nb", 0.0156, 0.6603, 0.8807], ["O", 0.355, 0.6421, 0.5983], ["O", 0.7168, 0.1174, 0.7022], ["O", 0.3927, 0.3023, 0.9135], ["O", 0.3136, 0.212, 0.9629]]}, "definitions": "The barrier for holes is the channel's valence edge less the insulator's, and that for electrons is the insulator's conduction edge less the channel's. By our own rule, the glass's valence edge passes over one filled level for every 20 anions, which in oxides usually puts it 0.2 to 0.7 eV under the highest, and with nitrogen can put it further. Its conduction edge passes over up to as many empty levels that are spread over fewer than ten atoms.", "run_times": ["r²SCAN and HSE06 on the channel's crystal (4 atoms): 11 s on 16 vCPUs (Intel Xeon).", "melt, quench and vibrations of the glass with PET-MAD, 6 runs (99 atoms): 798 to 854 s each on 4 vCPUs (Intel Xeon).", "r²SCAN relaxation of the glass in the DFT code, 6 runs (99 atoms): 223 to 565 s each on 16 vCPUs (AMD EPYC, Intel Xeon).", "levels of the glass in the DFT code, once with HSE06 and twice with dielectric-dependent PBE0, 6 runs (99 atoms): 381 to 558 s each on 16 vCPUs (AMD EPYC, Intel Xeon).", "melt and quench of the insulator on the channel with PET-MAD, 10 runs (276 atoms): 1,013 to 7,109 s each on 16 vCPUs (AMD EPYC).", "r²SCAN relaxation of the stack in the DFT code, 10 runs (366 atoms): 547 to 914 s each on 16 vCPUs (AMD EPYC)."]}